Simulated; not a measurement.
{"formula": "La2RhSi3", "space_group": "P6/mmm", "property": "electron–phonon coupling and superconductivity", "method": {"name": "Harmonic phonons and their coupling to the electrons by linear response in r²SCAN, without spin–orbit coupling, and then the isotropic Eliashberg equations, with an assumed μ* of 0.13, the conventional value (arXiv:cond-mat/9604124), which we take at the phonons' root mean square energy", "program": "dft", "known_error": "In our tests on 39 superconductors it gave 0.3 to 5.5 times the measured transition temperature, and typically 1.3 times, on 20 its λ was typically 1.5 times the value inferred from experiment, and a few metals that hardly superconduct, or don't, got transitions of up to 12 K."}, "notes": ["The mesh of phonons stands for a supercell 13 Å wide. The electrons' smearing of 0.4 eV, with which the phonons were calculated, can hide a weak charge-density wave. For the sums over the Fermi surface, the phonons and their coupling were interpolated onto a much denser mesh.", "A transition temperature of zero means that none was found down to 0.1 K."], "caution": "Some of these results are doubtful; see the notes after them.", "structure": {"cell": {"a": 8.293, "c": 4.37}, "sites": [["La", "1a", 0, 0, 0], ["La", "3f", 0.5, 0, 0], ["Rh", "2d", "1/3", "2/3", 0.5], ["Si", "6m", 0.1667, 0.3334, 0.5]], "relaxed_in": "r²SCAN", "starting_structure": "a calculated one from the Materials Project"}, "values": {"electron_phonon_coupling_lambda": 0.3, "lambda_by_the_element_that_moves": {"La": 0.1, "Rh": 0.06, "Si": 0.14}, "three_lowest_branches_share_of_lambda_percent": 15, "most_strongly_coupled_share_of_the_zone_that_gives_half_of_lambda_percent": 43, "superconducting_temperature_K": 0.0, "superconducting_temperature_at_other_mu_star_K": {"0.10": 0, "0.16": 0}, "superconducting_temperature_anisotropic_K": 0.0, "sommerfeld_coefficient_with_phonon_enhancement_mJ_per_K2_per_mol_of_formula_units": 5.8, "states_of_both_spins_at_fermi_level_per_eV_per_atom": 0.32, "plasma_energy_eV": 2.7, "root_mean_square_fermi_speed_1e6_m_per_s": 0.43, "coupling_weighted_logarithmic_mean_phonon_energy_meV": 17, "coupling_weighted_root_mean_square_phonon_energy_meV": 22, "lambda_times_mean_square_phonon_energy_meV2": 140, "phonon_energy_below_which_half_of_lambda_lies_meV": 16, "highest_phonon_energy_meV": 52}, "ground_state": {"method": "r²SCAN", "program": "dft", "energy_above_hull_meV_per_atom": 0, "magnetic_order": "none"}, "notes_on_the_results": {"notes": ["The density of states is averaged over much less than 0.1 eV, and a mean over that range differs from it.", "With an eighth of the points on the mesh for the Fermi surface, λ comes out 1% lower. The full mesh's density of states is within 3% of the converged one. The phonons' own mesh wasn't refined. At q = (0, 0, 0.5) and q = (0.5, 0, 0.5) in the reciprocal axes of the cell that is given, where a distortion would double the primitive cell, the phonons are merely interpolated, so an instability there could be missed.", "The remaining notes are on the crystal's structure and ground state.", "The crystal's relaxation began in space group P6_3/mmc with 24 atoms in the primitive cell, and ended within 0.03 Å of the higher symmetry of space group P6/mmm."]}, "run_times": {"this_property": ["r²SCAN single point, 2 runs (12 atoms): 8 s (54 k-points) and 20 s (396 k-points) on 4 vCPUs (AMD EPYC).", "r²SCAN relaxation (12 atoms, 225 k-points, 2 steps): 8 s on 16 vCPUs (AMD EPYC).", "r²SCAN DFPT electron–phonon coupling with its ground state, Boltzmann resistivity and Eliashberg equations (12 atoms, 324 k-points, 12-point q-mesh, 6,144-point fine k- and q-mesh): 14 min on 60 vCPUs (Intel Xeon).", "Together these used 14 vCPU-hours."]}}